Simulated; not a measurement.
{"step": "Cu(CH3CH(CH2)CH3)* → Cu* + CH3CH(CH2)CH3*", "abbreviations": {"CH3CH(CH2)CH3": "isobutyl, C4H9"}, "face": "η₂-CuAl(001)", "about": "Part of a network of reactions for the thermal atomic layer deposition of CuAl on itself. The slab was cut from the crystal at rev-vdW-DF2's lattice (a = 12.064, b = 4.085, c = 6.914 Å), and is 11.3 Å thick, with its lowest 70% of atoms held and Al and Cu outermost. That cell is monoclinic, with β = 124.9°. In rev-vdW-DF2 it had the lowest surface energy of 43 endings of 6 low-index faces that aren't polar, each in its smallest cell, at chemical potentials midway between those of the film's equilibria with its two neighbouring solids. In rev-vdW-DF2's tests of this slab with Cl, CO and an adatom, a finer k-mesh than the energies' moved an energy of adsorption by up to 0.02 eV (1.6%), a wider cell (where the site was the same) by 0.01 eV (1.1%), and more held layers by 0.05 eV (3.6%), where the percentages are of those energies' mean size. The film is taken to be this form of the crystal, though it may grow in another, or be amorphous.", "method": "Plane-wave PAW DFT in our DFT code. rev-vdW-DF2 made the structures and vibrations, from starts that learned potentials proposed, and r²SCAN+rVV10, optB88-vdW and RPBE are single points on those structures. optB88-vdW is close kin to rev-vdW-DF2, so their agreement shows little, and RPBE has no dispersion, so it binds large fragments too weakly. A star marks what is adsorbed. Each fragment is alone in its cell on a clean face, where a film that grows is crowded and rough. Energies are electronic, with no zero-point energy unless they say so. The slab is Al60Cu55, with its lowest 80 atoms held, in a cell of 1.23 nm² by 30 Å, with a dipole correction. Its k-mesh is 2×2 shifted for structures and 3×3 shifted for energies, which are extrapolated from a Gaussian smearing of 0.2 eV. Each energy had a search for lower electronic states. rev-vdW-DF2's also tested for a magnet, and the other methods have spin only where it found one. Wavenumbers are with the slab held still, so by the reduced mass the stretch of a bond to one of its atoms is too low, by up to about half where that atom is much the lighter. Reactants and products are each at their lowest found, and apart, from runs that aren't among those timed here. Atoms count as bonded within 1.22 times the sum of their covalent radii plus 0.1 Å, and hollows of different stacking aren't told apart.", "search": "The learned potential PET-MAD began 18 scans and 40 guesses with the bonds half made, and refined the lowest, which it also tried at 24 other places. Another learned potential climbed from 32 copies of the lowest tops. DFT tried 3 of the lowest paths, and a lower one may exist. Moves between sites and conformers are taken to be faster than the step. One calculator jumped between all these structures, which is the likely cause of any warning on its trajectory's energy.", "known_errors": ["Against 15 barriers of small molecules on Ru, Rh, Ir and NiAl, derived from measurements (three are those of functionals that match molecular beams, one of them RPBE), the mean absolute error was 0.41 eV (46% of the mean size) in rev-vdW-DF2, 0.50 (55%) in r²SCAN+rVV10, 0.35 (39%) in optB88-vdW and 0.16 (18%) in RPBE. On average rev-vdW-DF2 put the 7 from the gas 0.56 eV (77%) too low, the 5 splittings on the surface 0.29 eV (31%) too low and the 3 recombinations 0.28 eV (22%) too high. In rev-vdW-DF2, 29 differences between them of over 0.2 eV (0.87 on average) were 58% off, and 86% had the right sign. So rev-vdW-DF2 missed our pass mark (0.2 eV and 25%, with differences under 50% off and 85% right in sign). RPBE met it. Trends between faces are barely tested. No measured case had a halogen, a precursor or a large ligand, or was on Mo or a silicide.", "In all 26 whole reactions that were checked against tabulated enthalpies (of metal halides, carbonyls and RuO₄), all four methods put the way from the gaseous precursor to the film too far uphill, by a mean 1.6 to 1.9 eV a molecule (47% to 57% of the mean size). Their spread doesn't show this error, and how it's shared among the steps is unknown.", "A random 162 steps were searched again on PET-MAD alone, about three times as hard and from another seed. In rev-vdW-DF2 its top was over 0.1 eV lower (about 14% of a typical barrier) in 24, and that much higher in 11. Only 10 of the lower ones were converged saddles that lead to the products, and those were at most 0.5 eV lower.", "As a test of the program alone, VASP made r²SCAN+rVV10 single points on the same structures for 1099 steps of smaller fragments without spin. Its barriers differed from our DFT code's by a mean 0.004 eV (0.6% of their mean size), and by at most 0.03."], "outcome": "The top is a saddle that was converged on DFT's forces, with a negative curvature along its mode. DFT relaxations from its two sides gave the structures before and after it. Those could stop at 0.05 eV/Å, so either may be a shelf and no true minimum.", "top_above_the_reactants_eV": {"rev-vdW-DF2": 0.7, "r²SCAN+rVV10": 0.86, "optB88-vdW": 0.62, "RPBE": 0.71, "range": "0.24 eV, 33% of their mean size (0.24 eV without RPBE)"}, "reaction_energy_eV": {"rev-vdW-DF2": 0.03, "r²SCAN+rVV10": 0.28, "optB88-vdW": -0.06, "RPBE": 0.03, "range": "0.34 eV, of values near zero (0.34 eV without RPBE)", "signs": "differ"}, "rates": {"about": "By transition-state theory, at kT/h over the highest in free energy of the top and the two sides, with no tunnelling, diffusion or count of equivalent paths. Where two fragments meet, a constant is per site, and is to be multiplied by both coverages. The adsorbate's atoms vibrate harmonically on a rigid slab, with imaginary modes and those under 50 cm⁻¹ raised to that, which understates the entropy of what is loosely bound.", "°C": [200, 300, 400], "forward": {"rev-vdW-DF2_zero_point_change_to_the_top_eV": 0.01, "rev-vdW-DF2_prefactor_over_the_top_at_300_°C_per_s": "2.5e+12", "log10_rate_constant_per_s": {"rev-vdW-DF2": [4.9, 6.2, 7.1], "r²SCAN+rVV10": [3.2, 4.8, 5.9], "optB88-vdW": [5.7, 6.9, 7.7], "RPBE": [4.8, 6.1, 7.1], "range": [2.5, 2.1, 1.8], "range_without_RPBE": [2.5, 2.1, 1.8]}}, "backward": {"rev-vdW-DF2_zero_point_change_to_the_top_eV": 0.0, "rev-vdW-DF2_prefactor_over_the_top_at_300_°C_per_s": "2.8e+12", "log10_rate_constant_per_s": {"rev-vdW-DF2": [5.3, 6.5, 7.4], "r²SCAN+rVV10": [6.2, 7.3, 8.1], "optB88-vdW": [5.1, 6.4, 7.3], "RPBE": [5.2, 6.5, 7.4], "range": [1.1, 0.9, 0.8], "range_without_RPBE": [1.1, 0.9, 0.8]}}}, "in_rev-vdW-DF2": {"apart": {"Cu(CH3CH(CH2)CH3)*": "Cu to 3 Al and 2 Cu; C to 1 Al", "Cu*": "Cu to 3 Al and 2 Cu", "CH3CH(CH2)CH3*": "C to 1 Al"}, "along_the_path": {"before": {"eV_against_the_top_on_the_structures_mesh": -0.36, "parting_Cu1–C2_Å": 2.23, "bonded": "Cu to 3 Al and 2 Cu; C to 1 Al"}, "top": {"eV_against_the_top_on_the_structures_mesh": 0.0, "parting_Cu1–C2_Å": 3.3, "bonded": "Cu to 2 Al and 2 Cu; C to 1 Al"}, "after": {"eV_against_the_top_on_the_structures_mesh": -0.5, "parting_Cu1–C2_Å": 4.32, "bonded": "Cu to 3 Al and 2 Cu; C to 1 Al"}}, "at_the_top": {"bonds_to_the_slab_Å": {"Cu1–Al(s)": [2.37, 2.38], "Cu1–Cu(s)": [2.58, 2.63], "C2–Al(s)": [2.02]}, "own_bonds_Å": {"C2–C5": 1.54, "C5–C7": 1.53, "C5–C11": 1.53}, "bader_charge_e": -1.29, "bader_charges_e": {"Cu1": -0.55, "C2": -0.64, "C5": 0.09, "C7": 0.01, "C11": 0.01}, "work_function_eV": {"clean": 4.09, "with_it": 4.07}, "d_band_centre_of_the_bonded_atoms_when_clean_eV": -3.82, "largest_move_of_a_slab_atom_Å": 0.62, "wavenumbers_cm-1": "51i 53 61 75 115 133 137 157 239 256 335 363 385 507 628 788 893 934 941 990 1000 1133 1161 1182 1281 1314 1334 1352 1376 1422 1428 1440 1445 2856 2872 2881 2898 2907 2958 2962 2986 2994", "structure_Å": "Cu1 0.00 0.00 1.06; C2 -2.03 2.26 2.34; H3 -0.99 2.44 2.65; H4 -2.17 1.16 2.35; C5 -2.98 2.91 3.37; H6 -2.72 2.49 4.36; C7 -2.79 4.42 3.45; H8 -1.74 4.69 3.65; H9 -3.40 4.86 4.26; H10 -3.08 4.91 2.50; C11 -4.44 2.55 3.11; H12 -5.10 2.96 3.89; H13 -4.59 1.46 3.06; H14 -4.78 2.98 2.14; Cu(s) -0.58 1.23 -1.20; Cu(s) 0.42 -1.24 -1.16; Al(s) 1.76 0.94 -0.25; Al(s) -1.87 -0.97 -0.02; Al(s) -1.99 2.78 0.38"}}, "run_times": ["a search for a fragment's poses with the learned potential PET-MAD (129 atoms): 1,280 s on 16 vCPUs (AMD EPYC).", "a search for a step's saddles with the learned potential PET-MAD (129 atoms): 4,056 s on 16 vCPUs (Intel Xeon).", "rev-vdW-DF2 search for a saddle and its ends in our DFT code, with the learned potential PET-MAD choosing the steps, 2 runs (129 atoms): 1,059 to 1,163 s each on 16 vCPUs (AMD EPYC, Intel Xeon).", "rev-vdW-DF2 relaxation of a slab in our DFT code (115 atoms): 109 s on 16 vCPUs (Intel Xeon).", "rev-vdW-DF2 single point on a slab in our DFT code, with a search for lower electronic states, 3 runs (115 to 129 atoms): 36 to 534 s each on 16 vCPUs (AMD EPYC).", "r²SCAN+rVV10 single point on a slab in our DFT code, with a search for lower electronic states, 2 runs (115 to 129 atoms): 228 to 265 s each on 16 vCPUs (AMD EPYC).", "optB88-vdW single point on a slab in our DFT code, with a search for lower electronic states, 2 runs (115 to 129 atoms): 135 to 229 s each on 16 vCPUs (Intel Xeon).", "RPBE single point on a slab in our DFT code, with a search for lower electronic states, 2 runs (115 to 129 atoms): 85 to 89 s each on 16 vCPUs (AMD EPYC).", "searches for saddles and their ends with a learned potential, and not DFT (129 atoms): 34 s on one shared H100.", "rev-vdW-DF2 force constants of an adsorbate by finite differences in our DFT code, 3 runs (129 atoms): 657 to 1,049 s each on 16 vCPUs (AMD EPYC, Intel Xeon)."]}